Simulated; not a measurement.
{"formula": "NiRhIr2", "space_group": "Pmm2", "property": "magnetocrystalline anisotropy and orbital moments", "method": {"name": "r²SCAN with spin–orbit coupling, in the projected form, by second variation, summed by tetrahedra", "program": "dft", "known_error": "On 20 ferromagnetic metals in our tests, given their measured structures and orders, it had the measured easy direction for 16 and the anisotropy constant within a factor of two for 10, but another order can reverse its sign. r²SCAN has no unique form for spins that can tilt. On 60 random magnets with small cells, in the DFT code but with smearing, older PAW data and coarser k-meshes, the spin–orbit part in its multicollinear form, which we trust less, differed from the projected form's by a median of 21%, and had the other sign for 6. In the projected form, second variation came within 10% of self-consistent runs for 56 of the 58 of those that had both."}, "notes": ["In the calculated order, spins are opposed in all of the Ni–Ni pairs at 2.69 Å and in none at 3.73 Å. The real crystal's pattern can be another.", "With so heavy an element, second variation can be a third off a self-consistent result.", "The anisotropy is for 0 K, and includes the dipolar energy. We haven't tested the orbital moments against measurements.", "An element's sites are numbered as they come in the structure."], "caution": "The crystal's structure or ground state is in some doubt; see the notes after the results.", "structure": {"cell": {"a": 2.69, "b": 3.732, "c": 5.283}, "sites": [["Ni", "1a", 0, 0, 0], ["Rh", "1d", 0.5, 0.5, 0.2446], ["Ir", "1a", 0, 0, 0.5045], ["Ir", "1d", 0.5, 0.5, 0.756]], "relaxed_in": "r²SCAN", "starting_structure": "a calculated one from the Alexandria database"}, "values": {"anisotropy_constant_MJ_per_m3": 1.68, "anisotropy_energy_meV_per_magnetic_atom": 0.55, "easy_axis": "c", "hard_axis": "a", "direction_is_clear_of_the_k_point_error": true, "orbital_moments_μB": {"spins along c": {"Ni": 0.028, "Ir1": 0.031}, "spins along b": {"Ni": 0.025, "Ir1": 0.023}}}, "ground_state": {"method": "r²SCAN", "program": "dft", "energy_above_hull_meV_per_atom": 28, "magnetic_order": "antiferromagnetic", "kind_of_order_is_decided_in_this_method": false}, "notes_on_the_results": {"notes": ["Spin–orbit coupling is added to the collinear state by second variation. In r²SCAN the spin moments within atomic spheres are Ni ±0.50, Ir1 ±0.20 μB.", "The easiest direction is c. Spins along b cost 0.55 meV per magnetic atom more, and along a, the hardest, 1.60. The barrier between the first two is K = 1.68 MJ/m³, to within about 0.06 from the k-points and how they are summed.", "In meV per magnetic atom, the energy along b less that along c is made of +0.56 from spin–orbit coupling in second variation with smearing, +0.00 from removing the smearing and +0.00 from the dipolar fields between the atoms (without a sample's shape). Half the change in each element's spin–orbit energy is Ni −0.20, Rh +0.11, Ir +0.53. That splits what two elements cause together equally between them, and would add up to the first part if second order were exact.", "Orbital moments are means over a site's atoms, projected on orthogonalised (Löwdin) atomic orbitals, in second variation, and positive where parallel to the atom's spin.", "The dipolar part is summed over the spin density of the run without spin–orbit coupling. It leaves out each atom's field on itself, taking an atom to be all the points that lie nearest to it.", "In its projected form, r²SCAN sees the spin density only along the direction that is being tested, so a tilt of the spins away from that direction has no exchange field.", "The finest k-mesh has 11,664 points. The directions' energies are summed on it by tetrahedra, which have no smearing but converge more slowly with the k-mesh. The density, the spin and orbital moments and the elements' shares have a Gaussian smearing of 0.1 eV. The PAW data and the cutoff, of 627 eV, are the defaults of the DFT code.", "The remaining notes are on the crystal's structure and ground state.", "The magnetic order is undecided, since the lowest states are too close to rank with confidence. DFT often gives a metal weak moments that the real one lacks, so this one's may not be real."]}, "run_times": {"this_property": ["r²SCAN single point (8 atoms, 432 k-points, spin-polarised): 32 s on 8 vCPUs (Intel Xeon).", "NumPy and SciPy, dipolar sum over the spin density: 2 s on 8 vCPUs (Intel Xeon).", "r²SCAN single point with force-theorem magnetic anisotropy, continued from the converged state, 2 runs (8 atoms, 432 k-points, spin-polarised): 4.7 min (3,456-point k-mesh for the non-self-consistent bands) and 12 min (11,664-point k-mesh for the non-self-consistent bands) on 8 vCPUs (Intel Xeon).", "Together these used 2.3 vCPU-hours."]}}